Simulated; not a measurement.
{"formula": "Tl3Cu2Br2Cl5", "space_group": "I4/mmm", "property": "Bader charges", "method": {"name": "r²SCAN+U+rVV10 (U = 3 eV on Cu), with Bader's analysis of the density", "program": "our DFT code", "known_error": "In our tests on over 100 crystals, our DFT code's and VASP's mean charges of an element differed by 0.01 e in the median, and by about 0.3 e at most, in perchlorates, where our DFT code's match a calculation with all the electrons."}, "notes": ["A Bader charge is not an oxidation state: in a salt it's usually smaller, and in an alloy it also counts how the atoms share the space.", "Our own script averages the atoms' charges, and gives any maximum of the density on a bond between two like atoms of a non-metal or metalloid to those atoms.", "Electrons between the atoms, as in an electride, count as an atom's unless the density has a maximum there.", "The values leave out spin–orbit coupling.", "The remaining notes are on the crystal's structure and ground state.", "r²SCAN+U+rVV10 can choose the wrong magnetic order, or give one to a crystal that really has none."], "caution": "The crystal's structure or ground state is in some doubt; see the notes after the results.", "structure": {"cell": {"a": 4.878, "c": 25.089}, "sites": [["Tl", "2a", 0, 0, 0], ["Tl", "4e", 0, 0, 0.1766], ["Cu", "4e", 0, 0, 0.4054], ["Br", "4e", 0, 0, 0.3068], ["Cl", "2b", 0, 0, 0.5], ["Cl", "8g", 0, 0.5, 0.0927]], "relaxed_in": "r²SCAN+U+rVV10 (U = 3 eV on Cu)", "starting_structure": "a calculated one from the Alexandria database"}, "values": {"mean_charges_e": {"Tl": 0.76, "Cu": 0.91, "Br": -0.54, "Cl": -0.6}, "mean_basin_volumes_Å3": {"Tl": 29.0, "Cu": 10.5, "Br": 35.5, "Cl": 23.8}}, "ground_state": {"method": "r²SCAN+U+rVV10", "program": "our DFT code", "energy_above_hull_meV_per_atom": 26, "magnetic_order": "antiferromagnetic"}, "notes_on_the_results": {"notes": ["The remaining notes are on the crystal's structure and ground state.", "The crystal comes out as a metal with its U, which suits insulators: a U favours moments, and an order of charges or orbitals that would open a gap can be missed."]}, "run_times": {"this_property": ["Our DFT code, r²SCAN+U+rVV10 single point with Bader charges (12 atoms, 288 k-points, spin-polarised): 86 s on 16 vCPUs (Intel Xeon)."]}}